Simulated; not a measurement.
{"formula": "ErMg", "space_group": "Pm-3m", "property": "relaxed structure and formation energy", "method": {"name": "r²SCAN", "program": "our DFT code", "known_error": "On compounds of trivalent lanthanides with 4f in the core in our tests, it missed measured volumes by 1.5% and five formation enthalpies by 0.1 eV per atom on average. Its competing phases and elements may have used one too. Put on one zero, their energies agreed within 0.13 meV per atom in nine of ten, but about one magnetic run in fifty ended in another state."}, "notes": ["A learned potential took the relaxation's first steps, and DFT finished it. No distortion of lower symmetry was looked for, except any that an order of spins or orbitals brings, so the crystal may be unstable against one.", "The hull is built from a list of measured and predicted phases of these elements, in the same method. Most of those were relaxed by a learned potential and then loosely by DFT, which in a few left the potential's cell as it was.", "The states at the Fermi level are averaged over about 0.1 eV.", "Er is calculated as trivalent, with its 4f electrons held in the core, so their moment and levels are left out. Its PAW file is pslibrary's, regenerated with an added f projector that was set by agreement with VASP."], "structure": {"cell": {"a": 3.762}, "sites": [["Er", "1a", 0, 0, 0], ["Mg", "1b", 0.5, 0.5, 0.5]], "relaxed_in": "r²SCAN", "before_relaxation": {"source": "a measured one from the Crystallography Open Database", "space_group": "Pm-3m", "cell": {"a": 3.756}, "sites": [["Er", "1a", 0, 0, 0], ["Mg", "1b", 0.5, 0.5, 0.5]]}}, "values": {"formation_energy_eV_per_atom": -0.075, "energy_above_hull_meV_per_atom": 0, "band_gap_eV": 0.0, "states_at_fermi_level_per_eV_per_atom": 1.15, "unenhanced_sommerfeld_coefficient_mJ_per_K2_per_mol_of_atoms": 2.72, "density_g_per_cm3": 5.98, "volume_Å3_per_atom": 26.61, "magnetic_order_without_4f_moments": "none", "dimensions_of_bonding": 3, "is_polar": false, "nearest_neighbours_Å": {"Er–Mg": 3.26}, "neighbours": {"Er": "8 Mg at 3.26 Å and 6 Er at 3.76 Å", "Mg": "8 Er at 3.26 Å [cube]"}, "shortest_distances_of_other_pairs_Å": {"Mg–Mg": 3.76}, "lowest_mixture_of_other_formulas": [{"formula": "Er2Mg", "space_group": "Cmcm", "share_of_atoms": 0.5, "formation_energy_eV_per_atom": -0.052, "structure_is_from": "the Materials Project"}, {"formula": "ErMg2", "space_group": "P6_3/mmc", "share_of_atoms": 0.5, "formation_energy_eV_per_atom": -0.075, "structure_is_from": "the Materials Project"}], "energy_above_that_mixture_meV_per_atom": -12}, "measured": ["Measured at an unlisted temperature: a = 3.756 Å (Iandelli and Palenzona, Journal of the Less-Common Metals 9, 1, 1965; COD 1524576). The relaxed volume is 0.5% larger.", "Measured: volume 26.49 Å³/atom (diffraction).", "Measured: volume 26.54 Å³/atom (diffraction)."], "notes_on_the_results": {"notes": ["The formation energy is relative to hcp Er (with weak ferromagnetic 5d moments in r²SCAN; another order or stacking of that metal may lie slightly lower) and hcp Mg.", "Learned potentials relaxed some other structures of this formula and put them higher, and DFT didn't calculate them, so one may still be lower. The nearest are in space groups C2/m, Cm and P-3m1, and are estimated to lie about 50, 90 and 125 meV per atom higher.", "The relaxed crystal is itself among the listed phases, one from the Materials Project, and the Materials Project or the COD lists a sample in its space group.", "Formation energies here have false steps from one lanthanide to the next. The energy above the hull mostly cancels these steps. These calculations overstate the lanthanides' contraction. In our r²SCAN tests against measured cells, insulators' volumes were typically 2% too large with Pr or Nd and 1 to 2% too small with Dy to Tm, against 0.5% too large with Y, La or Lu.", "No lower state came from starting with parallel or opposed spins.", "In r²SCAN the crystal came out without moments, but a metal with much Er can have a lower state with weak 5d moments, as the element has. Its formation energy, and any height above the hull, would then be slightly too high."]}, "run_times": {"relaxation_and_ground_state": ["Our DFT code, r²SCAN single point, 9 runs: from 4 s (2 atoms, 11×11×11 k-mesh, light settings) to 8 s (4 atoms, 512 k-points, spin-polarised, light settings) on 4 vCPUs (AMD EPYC), summing to 53 s.", "Our DFT code, r²SCAN relaxation, 2 runs (2 atoms): 7 s (2,048 k-points, 5 steps) and 11 s (4,000 k-points, 7 steps) on 4 vCPUs (AMD EPYC).", "Our DFT code, r²SCAN single point with band energies (2 atoms, 864 k-points, bands at 146 k-points): 6 s on 4 vCPUs (AMD EPYC).", "Together these used 5.1 vCPU-minutes."]}}